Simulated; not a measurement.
{"formula": "TaMo3Fe8", "space_group": "P3m1", "property": "relaxed structure and formation energy", "method": {"name": "r²SCAN", "program": "dft", "known_error": "On magnetic metals in our tests, it missed measured formation enthalpies by 0.08 eV per atom and volumes by 2% on average. Its competing phases and elements may have used any of our builds. Put on one zero, their energies agreed within 0.13 meV per atom in nine of ten, but about one magnetic run in fifty ended in another state."}, "notes": ["A learned potential took the relaxation's first steps, and DFT finished it. No distortion of lower symmetry was looked for, except any that an order of spins or orbitals brings, so the crystal may be unstable against one.", "The values with spin–orbit coupling rest on a further run, with no atom moved and the spins started along c. All the others leave it out.", "The hull is built from a list of measured and predicted phases of these elements, in the same method. Most of those were relaxed by a learned potential and then loosely by DFT, which in a few left the potential's cell as it was.", "In our tests the cohesive energies of 22 transition metals missed by 0.4 eV per atom on average, and a compound carries its elements' errors in proportion.", "The states at the Fermi level are averaged over about 0.1 eV.", "A label such as Mo1 counts that element's sites, in the structure's order.", "The formation energy is relative to bcc Ta, bcc Mo and ferromagnetic bcc Fe.", "Our list of phases has no other structure of this formula, so none was compared.", "r²SCAN puts the magnetic metals Cr, Fe and Co too low in energy beside many of their compounds, so one that has been made can seem unstable, most of all where that element is among its competing phases. In our tests, the formation energies of CoSb, Co₂P, Zr₂Co, HfCo₂, FeGe, FeSi and Cr₃Si lay about 0.1 to 0.2 eV per atom above measured ones, but those of Pt's alloys with Cr or Fe (CrPt₃, FePt, FePt₃ and Fe₃Pt) lay about as far below.", "r²SCAN can give a metal moments that are too large, or that the real one lacks, and can choose the wrong order."], "structure": {"cell": {"a": 4.819, "c": 7.863}, "sites": [["Ta", "1a", 0, 0, 0], ["Mo", "1a", 0, 0, 0.3836], ["Mo", "1b", "1/3", "2/3", 0.4988], ["Mo", "1b", "1/3", "2/3", 0.8749], ["Fe", "1c", "2/3", "1/3", 0.4386], ["Fe", "1c", "2/3", "1/3", 0.9377], ["Fe", "3d", 0.4972, 0.5028, 0.1899], ["Fe", "3d", 0.8359, 0.1641, 0.6879]], "relaxed_in": "r²SCAN", "before_relaxation": {"source": "a calculated one from the Alexandria database", "space_group": "P3m1", "cell": {"a": 4.698, "c": 7.812}, "sites": [["Ta", "1a", 0, 0, 0], ["Mo", "1a", 0, 0, 0.3671], ["Mo", "1b", "1/3", "2/3", 0.501], ["Mo", "1b", "1/3", "2/3", 0.8569], ["Fe", "1c", "2/3", "1/3", 0.4329], ["Fe", "1c", "2/3", "1/3", 0.9337], ["Fe", "3d", 0.4958, 0.5042, 0.1842], ["Fe", "3d", 0.8371, 0.1629, 0.6825]]}}, "values": {"formation_energy_eV_per_atom": 0.072, "energy_above_hull_meV_per_atom": 119, "cohesive_energy_eV_per_atom": 5.11, "band_gap_eV": 0.0, "states_at_fermi_level_per_eV_per_atom": 0.58, "unenhanced_sommerfeld_coefficient_mJ_per_K2_per_mol_of_atoms": 1.37, "density_g_per_cm3": 9.61, "volume_Å3_per_atom": 13.18, "magnetic_order": "ferromagnetic", "kind_of_order_is_decided_in_this_method": true, "net_moment_μB_per_formula_unit": 20.87, "formation_energy_with_spin_orbit_eV_per_atom": 0.071, "band_gap_with_spin_orbit_eV": 0.0, "states_at_fermi_level_with_spin_orbit_per_eV_per_atom": 0.59, "dimensions_of_bonding": 3, "is_polar": true, "nearest_neighbours_Å": {"Fe–Fe": 2.37, "Mo–Fe": 2.76, "Ta–Fe": 2.81}, "neighbours": {"Ta": "12 Fe (3 at 2.81 and 9 at 2.83 Å) and 4 Mo (3 at 2.95 and 1 at 3.02 Å)", "Mo1": "12 Fe (3 at 2.76, 3 at 2.82 and 6 at 2.85 Å), 3 Mo at 2.93 Å and 1 Ta at 3.02 Å", "Mo2": "12 Fe (3 at 2.79, 3 at 2.82 and 6 at 2.83 Å) and 4 Mo (3 at 2.93 and 1 at 2.96 Å)", "Mo3": "12 Fe (6 at 2.82 and 6 at 2.83 Å), 3 Ta at 2.95 Å and 1 Mo at 2.96 Å", "Fe1": "6 Fe (3 at 2.41 and 3 at 2.42 Å) and 6 Mo at 2.82 Å [icosahedron]", "Fe2": "6 Fe (3 at 2.42 and 3 at 2.44 Å), 3 Ta at 2.83 Å and 3 Mo at 2.83 Å [icosahedron]", "Fe3": "6 Fe at 2.37 to 2.45 Å, 4 Mo (1 at 2.79, 1 at 2.83 and 2 at 2.85 Å) and 2 Ta at 2.83 Å [icosahedron]", "Fe4": "6 Fe (2 at 2.37, 2 at 2.42 and 2 at 2.45 Å), 5 Mo (1 at 2.76, 2 at 2.82 and 2 at 2.83 Å) and 1 Ta at 2.81 Å [icosahedron]"}, "lowest_mixture_of_other_formulas": [{"formula": "Fe", "share_of_atoms": 0.667}, {"formula": "TaMo4", "space_group": "I4/mmm", "share_of_atoms": 0.208, "formation_energy_eV_per_atom": -0.115, "structure_is_from": "Alexandria"}, {"formula": "TaMo2", "space_group": "I4/mmm", "share_of_atoms": 0.125, "formation_energy_eV_per_atom": -0.182, "structure_is_from": "OQMD"}], "energy_above_that_mixture_meV_per_atom": 119}, "notes_on_the_results": {"notes": ["The relaxed crystal is itself among the listed phases, one from Alexandria."]}, "run_times": {"relaxation_and_ground_state": ["The learned potential PET-OMat, first guess at the structure, which DFT may not use (12 atoms): 10 s on 4 vCPUs (AMD EPYC).", "r²SCAN single point, 12 runs (12 atoms): from 15 s (243 k-points, light settings) to 33 s (243 k-points, spin-polarised, light settings) on 4 vCPUs, summing to 5.3 min.", "r²SCAN single point, 13 runs (spin-polarised): from 13 s to 39 s (both of those: 24 atoms, 144 k-points, light settings) on 16 vCPUs (AMD EPYC), summing to 5.4 min.", "r²SCAN relaxation, 4 runs (spin-polarised, 6 steps): from 23 s (12 atoms, 288 k-points) to 32 s (24 atoms, 144 k-points) on 16 vCPUs (AMD EPYC), summing to 1.8 min.", "r²SCAN single point with band energies (12 atoms, 800 k-points, bands at 190 k-points, spin-polarised): 47 s on 16 vCPUs (Intel Xeon).", "r²SCAN single point with density of states (12 atoms, 144 k-points, 1,152-point k-mesh for the density of states, spin-polarised): 23 s on 16 vCPUs (AMD EPYC).", "r²SCAN+SOC single point with density of states (12 atoms, 144 k-points, 1,152-point k-mesh for the density of states): 57 s on 16 vCPUs (AMD EPYC).", "Together these used 2.9 vCPU-hours."]}}